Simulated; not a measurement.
{"material": "amorphous SiO₂/largely crystalline HfO₂ with an oxide layer of 75% Y and 25% Li", "family": "dipole layers between amorphous silica and largely crystalline hafnia", "design": {"dopant": "Li", "codopant": "Y", "share": 75}, "added_cations_1e14_per_cm2": {"Li": 1.81, "Y": 5.44}, "method": "Learned potentials made this structure. NEP89 quenched the two films, and PET-MAD relaxed them, and then, with every mass set to 25 u, melted the middle of the stack at 5000 K, held it at 3200 K for 4.5 ps, cooled it to 1400 K in 9 ps and then to 100 K, and relaxed it. r²SCAN at 500 eV (PAW, Γ point, dipole correction) then relaxed it for up to 12 steps, towards 0.12 eV/Å. Atoms tagged 0 stayed where the potentials put them, and those tagged 2 moved as one body. The undoped stacks' and crystalline oxides' values were calculated beforehand in the DFT code, with the same PAW files. A threshold shift is the vacuum step of a blank, which is the same stack with a layer of HfO₂, less this stack's.", "check_against_measurements": "This method missed its check: for six elements, differences between mean shifts were 0.32 V off, where 0.25 was allowed and predicting no change gives 0.44. That supports a large change's direction, and not its size. The other quantities are unchecked. No measured shift was compared for Li. Measured with Y alone, in other stacks: −0.14 V for 0.1 nm of its oxide, and −0.22 V for 0.7 nm (Zheng et al., IEEE Transactions on Electron Devices, 2022).", "limits": "There is no silicon channel, gate metal or fixed charge, and the layer was put at the interface by hand. The potentials have no explicit long-range electrostatics. PET-MAD's energies favour large dipoles more than r²SCAN's do, so it probably exaggerates differences between layers. The slab's free faces can set its gap. The melt's height is fixed by an assumed volume for each oxide, which the added thickness mostly repeats.", "note": "This is one small glass. Its step scatters from glass to glass by 0.6 to 1.2 V, depending on the layer, so only the mean of many is a prediction. A state's shares are as the DFT code divides it among the atoms, and another division would give other shares.", "zero_of_the_shifts": "The blank only adds HfO₂ to HfO₂, which should shift nothing, yet its vacuum step lies 0.26 ± 0.05 V from that of the stack with no layer, for an unknown cause. So the zero of these shifts is unsure by about that much, and those from the blank were mostly more negative than the measured ones.", "threshold_shift_of_all_cells_V": {"mean": -0.529, "standard_error": 0.073, "cells": 128, "mean_from_the_stack_with_no_layer": -0.265}, "r2SCAN": {"vacuum_step_hafnia_less_silica_eV": -0.776, "slab_gap_eV": 4.017, "highest_filled_state_shares": {"O": 0.95, "Si": 0.0, "Hf": 0.04, "Y": 0.0, "Li": 0.0}, "lowest_empty_state_shares": {"O": 0.47, "Si": 0.0, "Hf": 0.51, "Y": 0.01, "Li": 0.0}, "threshold_shift_V": -0.326, "largest_force_left_eV_per_angstrom": 0.109, "dopants": {"Li": {"effective_coordination_number": 3.31, "oxygen_bond_angstrom": 1.959, "share_of_its_oxygens_on_Si": 1.0, "share_of_its_oxygens_on_Hf": 0.0}, "Y": {"effective_coordination_number": 4.95, "oxygen_bond_angstrom": 2.253, "share_of_its_oxygens_on_Si": 0.48, "share_of_its_oxygens_on_Hf": 0.48}}, "Si_O_Si_bridges": 42, "oxygens_on_one_Si": 12, "O_O_bonds": 0}, "structure_from_the_learned_potentials": {"cell_angstrom": [10.5, 10.5, 29.0], "elements": "O Si O Si O O Si Si O Si O Si O O O O Si O O O O Si Si O O O Si O O O O O Si O O O O Si O O O O Si O O Si Si Si O O O Si O O Si O O O O O O Si Si O O O O O Si Si Si Si O O O O O Hf O Hf O Hf O O O O Hf O O O Hf O O O Hf Hf O O O O O Hf O O O Hf O O O O O Hf Hf Hf Hf Hf Hf O O Hf O O O O Hf Hf O Hf O O Hf O Hf O O O O Hf Hf Hf O O O O O O O O Y Li Li O Y Y O Y O O Y O Y O", "tags": "110001111000001110101000011001101010100010010100000011001001111111111100121211121111221212211211111221221222122112122122212212122222111122121211111111111111111111", "positions_angstrom": [[9.98, 3.38, 15.002], [6.701, 1.231, 10.71], [5.775, 4.204, 5.635], [0.482, 7.724, 6.279], [7.397, 4.171, 7.645], [2.868, 3.521, 9.943], [3.758, 0.851, 11.516], [3.002, 8.781, 12.702], [5.856, 5.809, 13.315], [7.151, 4.893, 6.198], [1.87, 5.605, 8.514], [2.647, 4.184, 8.524], [4.549, 8.046, 6.536], [10.038, 4.964, 7.51], [7.083, 2.514, 9.751], [6.259, 5.391, 10.699], [6.104, 6.875, 10.016], [0.224, 9.252, 5.734], [7.601, 7.648, 9.795], [6.677, 8.81, 7.649], [5.148, 1.435, 11.002], [1.114, 0.074, 6.187], [10.056, 5.0, 5.879], [2.691, 8.866, 8.44], [0.391, 0.531, 7.555], [1.377, 4.313, 11.874], [2.789, 3.619, 11.54], [0.072, 7.45, 7.854], [1.223, 1.496, 5.406], [10.281, 5.733, 10.04], [9.155, 9.293, 11.58], [8.544, 4.627, 5.374], [2.323, 9.328, 9.951], [0.797, 4.043, 5.398], [2.916, 2.102, 12.106], [3.434, 2.932, 5.69], [6.852, 10.261, 9.915], [5.918, 7.465, 7.168], [4.088, 4.281, 7.789], [10.306, 6.548, 5.396], [3.432, 7.657, 13.716], [8.363, 1.619, 7.74], [0.286, 5.98, 8.535], [0.073, 0.872, 12.384], [2.669, 10.062, 6.24], [6.201, 5.302, 14.83], [9.507, 0.617, 8.362], [7.537, 9.067, 8.995], [5.611, 6.534, 8.46], [2.092, 7.518, 6.227], [8.942, 9.605, 8.467], [4.738, 3.371, 6.593], [7.504, 0.96, 12.064], [9.669, 1.07, 9.931], [7.131, 2.637, 8.13], [1.788, 3.089, 7.652], [10.484, 6.346, 12.578], [5.706, 2.26, 7.363], [6.842, 6.506, 6.231], [9.271, 4.096, 11.902], [3.05, 0.247, 10.197], [10.118, 10.476, 11.072], [5.634, 4.757, 12.11], [5.473, 7.886, 11.057], [4.039, 4.506, 12.029], [2.714, 8.283, 11.147], [3.994, 10.122, 12.579], [0.756, 9.597, 10.259], [0.796, 0.262, 13.755], [10.47, 5.104, 11.552], [1.808, 2.898, 6.014], [3.081, 8.616, 6.874], [9.159, 5.56, 20.031], [2.024, 9.039, 23.622], [8.495, 9.112, 16.814], [5.524, 9.037, 23.617], [3.72, 5.611, 17.698], [0.278, 1.319, 19.201], [2.017, 7.76, 19.917], [3.775, 2.639, 23.184], [9.002, 0.604, 19.914], [2.079, 9.001, 18.413], [7.201, 9.232, 14.22], [8.79, 5.582, 17.451], [3.777, 4.109, 21.793], [7.277, 4.108, 21.802], [7.933, 7.138, 16.57], [2.033, 6.596, 23.566], [6.209, 6.693, 15.678], [0.274, 4.112, 21.805], [7.274, 2.635, 23.188], [3.287, 2.393, 17.425], [5.243, 2.732, 19.147], [9.024, 6.595, 23.573], [3.718, 6.508, 19.525], [0.014, 8.95, 16.29], [1.524, 9.39, 13.166], [5.47, 5.496, 19.931], [2.033, 5.324, 19.897], [2.028, 3.788, 23.613], [7.279, 1.383, 21.602], [7.234, 10.357, 15.784], [3.783, 6.637, 21.607], [0.267, 1.386, 21.607], [0.213, 7.848, 18.187], [5.527, 5.226, 22.09], [0.272, 9.357, 21.808], [7.278, 6.635, 21.611], [4.872, 4.486, 15.393], [3.773, 9.357, 21.801], [9.023, 3.786, 23.621], [4.668, 3.906, 17.378], [3.465, 1.779, 19.488], [3.776, 7.888, 23.194], [0.402, 6.447, 19.558], [0.274, 7.891, 23.201], [9.025, 5.227, 22.097], [2.218, 0.094, 19.75], [5.526, 1.343, 23.554], [7.275, 7.887, 23.198], [3.774, 1.382, 21.602], [10.379, 2.488, 17.648], [7.277, 9.355, 21.803], [5.526, 6.593, 23.567], [7.112, 1.615, 19.524], [0.273, 2.639, 23.192], [6.55, 4.434, 17.438], [5.526, 10.471, 22.084], [0.277, 6.638, 21.616], [9.023, 9.038, 23.626], [2.023, 10.474, 22.09], [5.522, 3.785, 23.614], [5.986, 9.221, 18.412], [9.69, 7.276, 15.471], [1.71, 1.294, 14.536], [2.04, 8.336, 16.438], [2.023, 1.347, 23.558], [9.023, 10.475, 22.091], [7.378, 5.299, 19.096], [2.028, 5.228, 22.091], [1.782, 2.618, 19.717], [9.021, 1.344, 23.564], [7.011, 7.416, 18.423], [5.508, 0.085, 19.92], [4.128, 8.341, 18.628], [7.583, 1.762, 15.32], [1.803, 5.042, 15.454], [6.557, 3.484, 12.345], [8.474, 3.328, 16.732], [7.739, 4.083, 10.783], [0.138, 8.098, 12.038], [8.024, 3.296, 19.084], [10.392, 5.458, 14.563], [7.055, 9.105, 12.168], [0.682, 10.384, 17.722], [3.333, 6.618, 15.58], [5.587, 9.492, 16.551], [7.073, 0.554, 17.884], [1.416, 2.79, 16.02], [7.68, 4.625, 14.848], [8.296, 2.705, 13.417], [10.162, 10.209, 14.787]]}, "structure_after_r2SCAN": {"cell_angstrom": [10.5, 10.5, 29.0], "elements": "O Si O Si O O Si Si O Si O Si O O O O Si O O O O Si Si O O O Si O O O O O Si O O O O Si O O O O Si O O Si Si Si O O O Si O O Si O O O O O O Si Si O O O O O Si Si Si Si O O O O O Hf O Hf O Hf O O O O Hf O O O Hf O O O Hf Hf O O O O O Hf O O O Hf O O O O O Hf Hf Hf Hf Hf Hf O O Hf O O O O Hf Hf O Hf O O Hf O Hf O O O O Hf Hf Hf O O O O O O O O Y Li Li O Y Y O Y O O Y O Y O", "tags": "110001111000001110101000011001101010100010010100000011001001111111111100121211121111221212211211111221221222122112122122212212122222111122121211111111111111111111", "positions_angstrom": [[9.861, 3.391, 14.994], [6.699, 1.246, 10.695], [5.775, 4.204, 5.635], [0.482, 7.724, 6.279], [7.397, 4.171, 7.645], [2.882, 3.522, 9.937], [3.75, 0.873, 11.493], [2.999, 8.817, 12.697], [5.836, 5.87, 13.293], [7.151, 4.893, 6.198], [1.87, 5.605, 8.514], [2.647, 4.184, 8.524], [4.549, 8.046, 6.536], [10.038, 4.964, 7.51], [7.09, 2.535, 9.75], [6.248, 5.419, 10.703], [6.109, 6.893, 10.007], [0.224, 9.252, 5.734], [7.612, 7.64, 9.774], [6.677, 8.81, 7.649], [5.142, 1.43, 10.954], [1.114, 0.074, 6.187], [10.056, 5.0, 5.879], [2.691, 8.866, 8.44], [0.391, 0.531, 7.555], [1.357, 4.308, 11.845], [2.782, 3.638, 11.531], [0.072, 7.45, 7.854], [1.223, 1.496, 5.406], [10.263, 5.716, 10.032], [9.144, 9.32, 11.589], [8.544, 4.627, 5.374], [2.315, 9.336, 9.947], [0.797, 4.043, 5.398], [2.935, 2.13, 12.104], [3.434, 2.932, 5.69], [6.864, 10.279, 9.9], [5.918, 7.465, 7.168], [4.088, 4.281, 7.789], [10.306, 6.548, 5.396], [3.413, 7.7, 13.724], [8.363, 1.619, 7.74], [0.286, 5.98, 8.535], [0.09, 0.907, 12.345], [2.669, 10.062, 6.24], [6.112, 5.393, 14.83], [9.507, 0.617, 8.362], [7.537, 9.067, 8.995], [5.611, 6.534, 8.46], [2.092, 7.518, 6.227], [8.942, 9.605, 8.467], [4.738, 3.371, 6.593], [7.502, 1.0, 12.05], [9.679, 1.078, 9.921], [7.131, 2.637, 8.13], [1.788, 3.089, 7.652], [10.529, 6.404, 12.558], [5.706, 2.26, 7.363], [6.842, 6.506, 6.231], [9.247, 4.187, 11.996], [3.012, 0.272, 10.19], [10.12, 10.488, 11.065], [5.606, 4.799, 12.108], [5.486, 7.932, 11.026], [4.011, 4.556, 12.02], [2.723, 8.304, 11.146], [3.993, 10.15, 12.557], [0.741, 9.578, 10.259], [0.788, 0.31, 13.73], [10.471, 5.14, 11.56], [1.808, 2.898, 6.014], [3.081, 8.616, 6.874], [9.001, 5.615, 20.031], [1.867, 9.121, 23.602], [8.357, 9.18, 16.742], [5.367, 9.119, 23.598], [3.579, 5.648, 17.674], [0.165, 1.385, 19.19], [1.85, 7.809, 19.89], [3.618, 2.722, 23.164], [8.87, 0.679, 19.899], [1.911, 9.058, 18.398], [7.066, 9.359, 14.218], [8.694, 5.655, 17.489], [3.62, 4.191, 21.773], [7.119, 4.19, 21.782], [7.826, 7.189, 16.575], [1.876, 6.678, 23.546], [6.1, 6.786, 15.667], [0.117, 4.194, 21.785], [7.117, 2.717, 23.168], [3.181, 2.446, 17.384], [5.127, 2.8, 19.106], [8.867, 6.677, 23.553], [3.545, 6.555, 19.503], [-0.128, 9.016, 16.258], [1.528, 9.444, 13.147], [5.309, 5.569, 19.916], [1.856, 5.388, 19.87], [1.871, 3.87, 23.594], [7.121, 1.465, 21.582], [7.049, 10.452, 15.81], [3.626, 6.72, 21.588], [0.11, 1.468, 21.587], [0.035, 7.949, 18.185], [5.37, 5.309, 22.07], [0.115, 9.44, 21.788], [7.12, 6.718, 21.591], [4.782, 4.562, 15.362], [3.616, 9.44, 21.781], [8.865, 3.869, 23.602], [4.554, 3.96, 17.347], [3.371, 1.806, 19.457], [3.619, 7.971, 23.175], [0.225, 6.518, 19.532], [0.117, 7.973, 23.182], [8.867, 5.31, 22.078], [2.058, 0.143, 19.738], [5.369, 1.426, 23.534], [7.118, 7.97, 23.178], [3.616, 1.465, 21.582], [10.267, 2.565, 17.648], [7.12, 9.437, 21.784], [5.369, 6.676, 23.548], [6.992, 1.67, 19.51], [0.116, 2.722, 23.172], [6.422, 4.546, 17.427], [5.368, 10.553, 22.065], [0.119, 6.72, 21.596], [8.865, 9.121, 23.606], [1.866, 10.557, 22.071], [5.365, 3.868, 23.595], [5.807, 9.273, 18.406], [9.566, 7.318, 15.452], [1.664, 1.364, 14.523], [1.89, 8.365, 16.429], [1.866, 1.43, 23.539], [8.866, 10.557, 22.072], [7.225, 5.375, 19.105], [1.87, 5.31, 22.072], [1.697, 2.655, 19.69], [8.864, 1.427, 23.545], [6.871, 7.498, 18.404], [5.323, 0.174, 19.893], [3.967, 8.383, 18.618], [7.445, 1.855, 15.354], [1.63, 5.103, 15.434], [6.518, 3.518, 12.349], [8.371, 3.42, 16.754], [7.735, 4.118, 10.83], [0.148, 8.14, 12.005], [7.872, 3.355, 19.057], [10.211, 5.488, 14.521], [7.038, 9.146, 12.185], [0.542, 10.46, 17.682], [3.17, 6.663, 15.582], [5.394, 9.582, 16.562], [6.952, 0.566, 17.896], [1.302, 2.849, 16.01], [7.609, 4.736, 14.883], [8.228, 2.723, 13.456], [10.125, 10.252, 14.723]]}, "run_times": ["melt and quench of 2 cells with the learned potential PET-MAD, 64 runs (162 atoms): 1,920 to 5,790 s each on 4 vCPUs (AMD EPYC, Intel Xeon).", "r²SCAN relaxation, 128 runs (162 atoms): 92 to 1,271 s each on 16 vCPUs (AMD EPYC, Intel Xeon).", "HSE06 single point, 4 runs (162 atoms): 438 to 804 s each on 16 vCPUs (AMD EPYC, Intel Xeon)."]}